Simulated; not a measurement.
{"formula": "Cs2CeHo2S6", "space_group": "C2/m", "property": "relaxed structure and formation energy", "method": {"name": "r²SCAN+rVV10", "program": "our DFT code", "known_error": "On compounds with a large volume per atom in our tests, it missed measured formation enthalpies by 0.06 eV per atom and volumes by 1.7% on average. Its competing phases and elements may have used any of our builds. Put on one zero, their energies agreed within 0.13 meV per atom in nine of ten, but about one magnetic run in fifty ended in another state."}, "notes": ["A learned potential took the relaxation's first steps, and DFT finished it. No distortion of lower symmetry was looked for, except any that an order of spins or orbitals brings, so the crystal may be unstable against one.", "The hull is built from a list of measured and predicted phases of these elements, in the same method. Most of those were relaxed by a learned potential and then loosely by DFT, which in a few left the potential's cell as it was.", "A label such as S1 counts that element's sites, in the structure's order.", "The formation energy is relative to bcc Cs, fcc Ce, hcp Ho (taken without spin, though weak 5d moments would lower that metal by about 20 meV per atom in r²SCAN with 4f frozen) and orthorhombic S₈.", "Our list of phases has no other structure of this formula, so none was compared.", "Ho is calculated as trivalent, with its 4f electrons held in the core, so their moment and levels are left out. Its PAW file is pslibrary's, regenerated with an added f projector that was set by agreement with VASP.", "Holding 4f in the core leaves false steps in formation energy from one lanthanide to the next. The energy above the hull mostly cancels these steps. r²SCAN leaves the 4f electron of trivalent Ce at the Fermi level, which can make an insulator a metal. A partly filled 4f shell has several states in r²SCAN, and a calculation can end in one that is up to 0.1 eV per atom above the lowest. A frozen 4f shell overstates the lanthanides' contraction. In our r²SCAN tests against measured cells, insulators' volumes were typically 2% too large with Pr or Nd and 1 to 2% too small with Dy to Tm, against 0.5% too large with Y, La or Lu.", "The gap in r²SCAN+rVV10 is typically 20 to 30% too narrow, by our tests."], "caution": "Some of these results are doubtful; see the notes after them.", "values": {"formation_energy_eV_per_atom": -2.14, "energy_above_hull_meV_per_atom": 16, "band_gap_eV": 1.48, "gap_is_direct": true, "least_direct_gap_eV": 1.48, "density_g_per_cm3": 4.53, "volume_Å3_per_atom": 30.92, "magnetic_order_without_the_4f_moments_of_Ho": "none", "dimensions_of_bonding": 3, "is_polar": false, "nearest_neighbours_Å": {"Ce–S": 2.73, "Ho–S": 2.73, "Cs–S": 3.49}, "neighbours": {"Cs": "6 S (2 at 3.49 and 4 at 3.50 Å)", "Ce": "6 S at 2.73 Å [CeS₆ octahedron, angles 85 to 95°]", "Ho": "6 S at 2.73 Å [HoS₆ octahedron, angles 86 to 94°]", "S1": "1 Ce at 2.73 Å, 2 Ho at 2.73 Å and 2 Cs at 3.50 Å", "S2": "2 Ho at 2.73 Å, 1 Ce at 2.73 Å and 2 Cs at 3.49 and 3.50 Å"}, "shortest_distances_of_other_pairs_Å": {"Cs–Cs": 3.99}, "lowest_mixture_of_other_formulas": [{"formula": "CsHoS2", "space_group": "P6_3/mmc", "share_of_atoms": 0.643, "formation_energy_eV_per_atom": -2.181, "structure_is_from": "the Materials Project"}, {"formula": "Ce3S5", "space_group": "Pnma", "share_of_atoms": 0.168, "formation_energy_eV_per_atom": -2.321, "structure_is_by_analogy": true}, {"formula": "CsCe2S6", "space_group": "Amm2", "share_of_atoms": 0.126, "formation_energy_eV_per_atom": -1.72, "structure_is_by_analogy": true}, {"formula": "CsHo3S5", "space_group": "Pnma", "share_of_atoms": 0.063, "formation_energy_eV_per_atom": -2.34, "structure_is_by_analogy": true}], "energy_above_that_mixture_meV_per_atom": 16}, "structure": {"cell": {"a": 6.933, "b": 12.027, "c": 8.486, "beta": 106.01}, "sites": [["Cs", "4g", 0, 0.1677, 0], ["Ce", "2c", 0, 0, 0.5], ["Ho", "4h", 0, 0.3336, 0.5], ["S", "4i", 0.2728, 0, 0.3216], ["S", "8j", 0.2263, 0.167, 0.6783]], "relaxed_in": "r²SCAN+rVV10", "before_relaxation": {"source": "a calculated one from the Alexandria database", "space_group": "C2/m", "cell": {"a": 7.011, "b": 12.154, "c": 8.567, "beta": 106.06}, "sites": [["Cs", "4g", 0, 0.1677, 0], ["Ce", "2c", 0, 0, 0.5], ["Ho", "4h", 0, 0.3336, 0.5], ["S", "4i", 0.2723, 0, 0.324], ["S", "8j", 0.2251, 0.167, 0.6761]]}}, "notes_on_the_results": {"notes": ["Through its 6 S, Ce shares edges with 6 Ho. Through its 6 S, Ho shares edges with 3 Ce and 3 Ho. That count leaves out Cs.", "No moments survive from a start with parallel spins.", "The band gap is direct, at Γ. The conduction bands are as low at the zone-boundary point k = (0.5, 0.5, −0.5), to within 0.01 eV. Here k is in the reciprocal axes of the conventional cell.", "Its Ce comes out tetravalent, with no moment, which is doubtful in a compound without N, O, F or Cl: in our tests Ce was trivalent in all 30 such compounds that had a gap and a measured structure, though most of their formulas ask for that. So the real crystal, if it exists, may have moments on Ce, and then a narrower gap or none, whatever the method's usual error."]}, "run_times": {"relaxation_and_ground_state": ["The learned potential PET-OMat, first guess at the structure, which DFT may not use (11 atoms): 9 s on 4 vCPUs (Intel Xeon).", "Our DFT code, r²SCAN+rVV10 single point (11 atoms, 30 k-points, spin-polarised): 35 s on 4 vCPUs (Intel Xeon).", "Our DFT code, r²SCAN+rVV10 single point (11 atoms, 108 k-points): 9 s on 16 vCPUs (Intel Xeon).", "Our DFT code, r²SCAN+rVV10 relaxation (11 atoms, 30 k-points, 5 steps): 11 s on 16 vCPUs (Intel Xeon).", "Our DFT code, r²SCAN+rVV10 single point with band energies, 2 runs (11 atoms, 30 k-points): 8 s (bands at 37 k-points) and 16 s (bands at 77 k-points) on 16 vCPUs (Intel Xeon).", "Together these used 15 vCPU-minutes."]}}